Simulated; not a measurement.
{"formula": "Cr2Se2ICl", "space_group": "Pmm2", "property": "one free layer's structure and bands, and the energy to peel it off the crystal", "method": {"name": "r²SCAN+rVV10", "program": "dft", "known_error": "Layers with moments or a Hubbard U are all but untested against measurement, and in our tests of r²SCAN+rVV10 on others its exfoliation energies lay within the wide scatter of measurements for three crystals and 35% under the one measurement for a fourth, the gaps of 11 monolayers were on average a fifth narrower than tunnelling spectra give on a substrate (which itself narrows them), and the ionisation energies of three dichalcogenides were within 0.15 eV of the usual values on a substrate, so that with the narrow gaps their affinities came out 0.4 to 0.6 eV too large, while wide-gap BN's ionisation energy was 1.5 eV too small."}, "notes": ["A layer's two faces differ, and the crystal's layers all point one way, so the free layer's energy includes that of the field across it, which the crystal lacks.", "X lies along the layer's a, and Y along its b.", "The layer is polar, so its ionisation energies and affinities are for its lower face and then its upper one, by the heights in its structure.", "The layer's values leave out spin–orbit coupling, which can narrow a gap by several tenths of an eV, and move its edges, where they have I states.", "The free layer keeps the order of spins that it has within the crystal, and no other was tried.", "The shortest contact between the crystal's layers is I–Cl.", "The layer was relaxed with about 14 Å of vacuum between its images, keeping its symmetry, and wasn't tested for distortions or unstable vibrations. Its cell is converged to about 0.3% by its stress, with any steps made between relaxations in fixed cells.", "The space group and the ground state are the bulk crystal's, as are the sizes of the errors in the later notes, though their warnings about the method hold for the layer too.", "The remaining notes are on the crystal's structure and ground state.", "Without a U, the gap in r²SCAN+rVV10 of a compound with moments on an open d shell can be several times too narrow.", "With spin–orbit coupling a gap in r²SCAN+rVV10 is usually too narrow, so it needn't be nearer the real one than the gap without.", "r²SCAN+rVV10 can choose the wrong magnetic order, or give one to a crystal that really has none."], "caution": "Some of these results are doubtful; see the notes after them.", "structure": {"free_layer": {"layer_group_in_its_standard_setting": "pmm2", "cell": {"a": 3.638, "b": 5.009, "gamma": 90.0}, "columns": ["element", "x", "y", "height_Å", "moment_within_its_sphere_μB"], "atoms": [["Cr", 0.0, 0.0, -1.291, 2.86], ["Cr", 0.5, 0.5, 0.863, 2.89], ["Se", 0.0, 0.5, -0.863, -0.14], ["Se", 0.5, 0.0, 0.453, -0.16], ["I", 0.0, 0.5, 2.856, -0.02], ["Cl", 0.5, 0.0, -2.856, 0.01]], "relaxed_in": "r²SCAN+rVV10"}, "bulk_crystal": {"cell": {"a": 3.648, "b": 5.02, "c": 7.973}, "sites": [["Cr", "1a", 0, 0, 0], ["Cr", "1d", 0.5, 0.5, 0.2675], ["Se", "1b", 0, 0.5, 0.0507], ["Se", "1c", 0.5, 0, 0.2179], ["I", "1b", 0, 0.5, 0.5151], ["Cl", "1c", 0.5, 0, 0.8035]], "relaxed_in": "r²SCAN+rVV10", "starting_structure": "a calculated one, made by putting other elements into a structure from the Materials Project or the Crystallography Open Database and relaxing it with the learned potential PET-OMat"}}, "values": {"exfoliation_energy_meV_per_Å2": 16.1, "exfoliation_energy_meV_per_atom": 49, "layer_band_gap_eV": 0.48, "layer_gap_is_direct": false, "layer_least_direct_gap_within_one_spin_eV": 0.6, "layer_valence_top_at": "Γ", "layer_conduction_bottom_at": "X", "layer_ionisation_energy_eV": [6.41, 5.76], "layer_electron_affinity_eV": [5.94, 5.29], "layer_step_in_vacuum_level_eV": 0.65, "layer_magnetic_order": "ferromagnetic", "layer_net_moment_μB_per_formula_unit": 6.0, "layer_thickness_between_outermost_nuclei_Å": 5.71, "layer_strain_when_freed_percent": {"least": -0.3, "greatest": -0.2}, "layer_spacing_in_the_crystal_Å": 7.97, "shortest_contact_between_layers_Å": 3.86}, "ground_state": {"method": "r²SCAN+rVV10", "program": "dft", "energy_above_hull_meV_per_atom": 23, "magnetic_order": "ferromagnetic", "kind_of_order_is_decided_in_this_method": false}, "notes_on_the_results": {"notes": ["The edges of the layer's gap belong to opposite spins.", "Where the edges lie is less sure than the gap, since other valleys may come close.", "The layer's gap in HSE06 isn't given, since that is set up only for a layer with a gap of its own whose two faces' vacuum levels differ by under 0.5 eV.", "In the DFT code's r²SCAN+rVV10, with no dipole correction, the layer's gap is 0.40 eV with spin–orbit coupling and 0.48 eV without. Without the dipole correction, the field of the layer's images can move both these results, so neither can be set against the 0.48 eV that it has with that correction. The run with the coupling was started with the spins along the layer's normal.", "The gap with spin–orbit coupling isn't given as a value, since its run lacks a dipole correction.", "The remaining notes are on the crystal's structure and ground state.", "The magnetic order is undecided, since the lowest states are too close to rank with confidence."]}, "run_times": {"this_property": ["r²SCAN+rVV10 single point, 3 runs (6 atoms, spin-polarised): from 42 s (54 k-points, cell with vacuum) to 49 s (270 k-points) on 4 vCPUs (Intel Xeon), summing to 2.3 min.", "r²SCAN+rVV10 single point, 2 runs (6 atoms, 270 k-points, spin-polarised): 16 to 43 s each on 16 vCPUs.", "r²SCAN+rVV10 relaxation in a fixed cell, 4 runs (6 atoms, 54 k-points, spin-polarised, cell with vacuum, 4 steps): 14 to 20 s each on 16 vCPUs (Intel Xeon), summing to 71 s.", "r²SCAN+rVV10 single point with band energies, 2 runs (6 atoms, 54 k-points, bands at 94 k-points, spin-polarised, cell with vacuum): 20 to 26 s each on 16 vCPUs (Intel Xeon).", "r²SCAN+rVV10 single point with band energies, 3 runs (6 atoms, spin-polarised, cell with vacuum): from 51 s (54 k-points, bands at 15 k-points) to 65 s (54 k-points, bands at 19 k-points) on 4 vCPUs (Intel Xeon), summing to 3.0 min.", "r²SCAN+rVV10+SOC single point with band energies (6 atoms, 32 k-points, bands at 17 k-points, cell with vacuum): 34 s on 16 vCPUs (Intel Xeon).", "Together these used 77 vCPU-minutes."]}}